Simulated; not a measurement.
{"step": "HBr* → Br* + H*", "face": "Mo(110)", "about": "Part of a network of reactions for the thermal atomic layer deposition of Mo on itself. The slab was cut from the crystal at rev-vdW-DF2's lattice (a = 3.149 Å), and is 6.7 Å thick, with its lowest 50% of atoms held. In rev-vdW-DF2's tests of this slab with Cl, CO and an adatom, a finer k-mesh than the energies' moved an energy of adsorption by up to 0.03 eV (1.5%), a wider cell (where the site was the same) by 0.02 eV (0.8%), and more held layers by 0.02 eV (0.9%), where the percentages are of those energies' mean size. ", "method": "Plane-wave PAW DFT in our DFT code. rev-vdW-DF2 made the structures and vibrations, from starts that learned potentials proposed, and r²SCAN+rVV10, optB88-vdW and RPBE are single points on those structures. optB88-vdW is close kin to rev-vdW-DF2, so their agreement shows little, and RPBE has no dispersion, so it binds large fragments too weakly. A star marks what is adsorbed. Each fragment is alone in its cell on a clean face, where a film that grows is crowded and rough. Energies are electronic, with no zero-point energy unless they say so. The slab is Mo64, with its lowest 32 atoms held, in a cell of 1.12 nm² by 25 Å, with a dipole correction. Its k-mesh is 2×2 shifted for structures and 3×3 for energies, which are extrapolated from a Gaussian smearing of 0.2 eV. Each energy had a search for lower electronic states. rev-vdW-DF2's also tested for a magnet, and the other methods have spin only where it found one. Wavenumbers are with the slab held still, so by the reduced mass the stretch of a bond to one of its atoms is too low, by up to about half where that atom is much the lighter. Reactants and products are each at their lowest found, and apart, from runs that aren't among those timed here. Free molecules and solids were relaxed in rev-vdW-DF2 too, in cells and meshes of their own, and each method has one cutoff for them and the slab. Atoms count as bonded within 1.22 times the sum of their covalent radii plus 0.1 Å, and hollows of different stacking aren't told apart.", "search": "The learned potential PET-MAD began 18 scans and 40 guesses with the bonds half made, and refined the lowest, which it also tried at 24 other places. Another learned potential climbed from 32 copies of the lowest tops. DFT tried 3 of the lowest paths, and a lower one may exist. Moves between sites and conformers are taken to be faster than the step. One calculator jumped between all these structures, which is the likely cause of any warning on its trajectory's energy.", "known_errors": ["Against 15 barriers of small molecules on Ru, Rh, Ir and NiAl, derived from measurements (three are those of functionals that match molecular beams, one of them RPBE), the mean absolute error was 0.41 eV (46% of the mean size) in rev-vdW-DF2, 0.50 (55%) in r²SCAN+rVV10, 0.35 (39%) in optB88-vdW and 0.16 (18%) in RPBE. On average rev-vdW-DF2 put the 7 from the gas 0.56 eV (77%) too low, the 5 splittings on the surface 0.29 eV (31%) too low and the 3 recombinations 0.28 eV (22%) too high. In rev-vdW-DF2, 29 differences between them of over 0.2 eV (0.87 on average) were 58% off, and 86% had the right sign. So rev-vdW-DF2 missed our pass mark (0.2 eV and 25%, with differences under 50% off and 85% right in sign). RPBE met it. Trends between faces are barely tested. No measured case had a halogen, a precursor or a large ligand, or was on Mo or a silicide.", "A random 162 steps were searched again on PET-MAD alone, about three times as hard and from another seed. In rev-vdW-DF2 its top was over 0.1 eV lower (about 14% of a typical barrier) in 24, and that much higher in 11. Only 10 of the lower ones were converged saddles that lead to the products, and those were at most 0.5 eV lower.", "As a test of the program alone, VASP made r²SCAN+rVV10 single points on the same structures for 1099 steps of smaller fragments without spin. Its barriers differed from our DFT code's by a mean 0.004 eV (0.6% of their mean size), and by at most 0.03."], "outcome": "The top is a saddle that was converged on DFT's forces, with a negative curvature along its mode. DFT relaxations from its two sides gave the structures before and after it. Those could stop at 0.05 eV/Å, so either may be a shelf and no true minimum. The saddle's mode hardly changes the reacting Br–H distance, so it's mainly another motion, such as a turn, a slide or an approach to the slab.", "top_above_the_reactants_eV": {"rev-vdW-DF2": 0.08, "r²SCAN+rVV10": 0.08, "optB88-vdW": 0.06, "RPBE": -0.02, "range": "0.10 eV, of values near zero (0.02 eV without RPBE)"}, "top_above_the_free_molecule_eV": {"rev-vdW-DF2": -0.44, "r²SCAN+rVV10": -0.5, "optB88-vdW": -0.45, "RPBE": 0.03, "range": "0.53 eV, 149% of their mean size (0.06 eV without RPBE)", "signs": "too near zero to tell"}, "reaction_energy_eV": {"rev-vdW-DF2": -2.56, "r²SCAN+rVV10": -2.78, "optB88-vdW": -2.56, "RPBE": -2.48, "range": "0.30 eV, 12% of their mean size (0.22 eV without RPBE)", "signs": "agree"}, "rates": {"about": "By transition-state theory, at kT/h over the highest in free energy of the top and the two sides, with no tunnelling, diffusion or count of equivalent paths. Where two fragments meet, a constant is per site, and is to be multiplied by both coverages. The adsorbate's atoms vibrate harmonically on a rigid slab, with imaginary modes and those under 50 cm⁻¹ raised to that, which understates the entropy of what is loosely bound.", "°C": [200, 300, 400], "forward": {"rev-vdW-DF2_zero_point_change_to_the_top_eV": -0.02, "rev-vdW-DF2_prefactor_over_the_top_at_300_°C_per_s": "1.9e+13", "log10_rate_constant_per_s": {"rev-vdW-DF2": [12.6, 12.8, 12.9], "r²SCAN+rVV10": [12.5, 12.7, 12.8], "optB88-vdW": [12.8, 13.0, 13.1], "RPBE": [13.0, 13.1, 13.1], "range": [0.5, 0.4, 0.3], "range_without_RPBE": [0.3, 0.3, 0.3]}}, "backward": {"rev-vdW-DF2_zero_point_change_to_the_top_eV": -0.04, "rev-vdW-DF2_prefactor_over_the_top_at_300_°C_per_s": "1.2e+14", "log10_rate_constant_per_s": {"rev-vdW-DF2": [-13.7, -8.8, -5.3], "r²SCAN+rVV10": [-16.1, -10.8, -7.0], "optB88-vdW": [-13.5, -8.6, -5.2], "RPBE": [-12.5, -7.8, -4.5], "range": [3.6, 3.0, 2.5], "range_without_RPBE": [2.6, 2.2, 1.8]}}, "from_the_gas": {"about": "Of an ideal gas that is trapped at every collision, and then either leaves or takes this step, on 15 sites a nm².", "collisions_per_site_and_s_at_10_Pa": [9000.0, 8200.0, 7500.0], "log10_chance_per_collision": {"rev-vdW-DF2": [0.0, 0.0, 0.0], "r²SCAN+rVV10": [0.0, 0.0, 0.0], "optB88-vdW": [0.0, 0.0, 0.0], "RPBE": [-2.6, -2.4, -2.2], "range": [2.6, 2.4, 2.2], "range_without_RPBE": [0.0, 0.0, 0.0]}}}, "in_rev-vdW-DF2": {"apart": {"HBr*": "Br to 2 Mo", "Br*": "Br to 3 Mo", "H*": "H to 3 Mo"}, "along_the_path": {"before": {"eV_against_the_top_on_the_structures_mesh": -0.03, "parting_Br1–H2_Å": 1.47, "bonded": "Br to 1 Mo"}, "top": {"eV_against_the_top_on_the_structures_mesh": 0.0, "parting_Br1–H2_Å": 1.47, "bonded": "Br to 1 Mo"}, "after": {"eV_against_the_top_on_the_structures_mesh": -2.71, "parting_Br1–H2_Å": 3.38, "bonded": "Br to 3 Mo; H to 3 Mo"}}, "at_the_top": {"bonds_to_the_slab_Å": {"Br1–Mo(s)": [2.77]}, "own_bonds_Å": {"Br1–H2": 1.47}, "bader_charge_e": -0.02, "bader_charges_e": {"Br1": -0.15, "H2": 0.13}, "work_function_eV": {"clean": 4.84, "with_it": 4.48}, "d_band_centre_of_the_bonded_atoms_when_clean_eV": -0.21, "largest_move_of_a_slab_atom_Å": 0.07, "wavenumbers_cm-1": "225i 22 48 85 168 2085", "structure_Å": "Br1 0.00 0.00 2.83; H2 1.09 0.98 2.71; Mo(s) -0.24 0.03 0.07"}}, "notes": ["No barrier was sought between the gas and its adsorbed state."], "run_times": ["a search for a fragment's poses with the learned potential PET-MAD (66 atoms): 82 s on 16 vCPUs (AMD EPYC).", "a search for a step's saddles with the learned potential PET-MAD (66 atoms): 955 s on 16 vCPUs (AMD EPYC).", "rev-vdW-DF2 search for a saddle and its ends in our DFT code, with the learned potential PET-MAD choosing the steps, 2 runs (66 atoms): 526 to 1,224 s each on 16 vCPUs (AMD EPYC).", "rev-vdW-DF2 relaxation of a slab in our DFT code (64 atoms): 29 s on 16 vCPUs (AMD EPYC).", "rev-vdW-DF2 single point on a slab in our DFT code, with a search for lower electronic states, 3 runs (64 to 66 atoms): 20 to 403 s each on 16 vCPUs (AMD EPYC).", "r²SCAN+rVV10 single point on a slab in our DFT code, with a search for lower electronic states, 2 runs (64 to 66 atoms): 166 to 205 s each on 16 vCPUs (AMD EPYC).", "optB88-vdW single point on a slab in our DFT code, with a search for lower electronic states, 2 runs (64 to 66 atoms): 41 to 53 s each on 16 vCPUs (AMD EPYC).", "RPBE single point on a slab in our DFT code, with a search for lower electronic states, 2 runs (64 to 66 atoms): 45 to 60 s each on 16 vCPUs (AMD EPYC).", "searches for saddles and their ends with a learned potential, and not DFT (66 atoms): 9 s on one shared H100.", "rev-vdW-DF2 force constants of an adsorbate by finite differences in our DFT code (66 atoms): 213 s on 16 vCPUs (AMD EPYC)."]}